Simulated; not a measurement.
{"formula": "Na3Ba2PaTe6", "space_group": "C2/m", "property": "orbital make-up of the electronic states", "method": {"name": "r²SCAN+rVV10, with Löwdin's projections of the states", "program": "our DFT code", "known_error": "In our tests on 61 crystals, our DFT code and VASP agreed within 0.05 eV on a centre and 1 point on a share nine times in ten, but another choice of orbitals often changes a share by 10 to 60% of itself, and typically moves a centre by 0.1 eV, or by 0.3 for an early metal's d and 0.7 for a metal's p."}, "notes": ["Our DFT code projects the states on free atoms' orbitals, made orthogonal by Löwdin's method, and our own script averages over energy, so counts and shares are approximate.", "A shell's centre is the mean energy of the middle 80% of its filled states, over all its element's atoms, and its marks are the means around their 10% and 90% points. Its count includes its share of the bonds, so a formally empty shell has one too.", "Energies are from the valence-band top, and states are counted down to −12 eV, or −17 for Ba 5p, Pa 6d, Te 5s and Te 5p. A shell may have gaps between its marks, so its centre is a mean and needn't be a level. Weight in a distant band can pull a mark far out, and the centre too.", "In reality the 5f states of Pa are much changed by spin–orbit coupling and by correlation, which are left out, so their figures are only a rough guide.", "The shares of the highest filled and the lowest empty state are means over any states that are degenerate with them. Those within 0.3 eV can differ, since a flatter band nearby can outweigh that state.", "The rest of the states lies in shells that aren't named, such as most elements' outer s, or in no orbital, as between the atoms. Most metals' empty p shells aren't projected on, so their neighbours' counts and shares take in part of that weight.", "The empty d shell of Ba is projected on for the shares, and not for the counts.", "The d shells of Ba and Pa are wide enough to take in part of the neighbours' states, so their weight in the filled states can be too high.", "These states are calculated without spin–orbit coupling, which would split Ba 5p and Te 5p.", "The remaining notes are on the crystal's structure and ground state.", "Few compounds of Pa have been made, so a missing competing phase is likelier than usual.", "The gap in r²SCAN+rVV10 is typically 20 to 30% too narrow, by our tests.", "With spin–orbit coupling a gap in r²SCAN+rVV10 is usually too narrow, so it needn't be nearer the real one than the gap without."], "values": {"filled_shells": {"Ba 5p": {"electrons_per_atom": 6.0, "centre_eV": -12.64, "lower_mark_eV": -12.8, "upper_mark_eV": -11.9}, "Pa 6d": {"electrons_per_atom": 2.8, "centre_eV": null, "lower_mark_eV": null, "upper_mark_eV": -1.2}, "Pa 5f": {"electrons_per_atom": 1.7, "centre_eV": -0.72, "lower_mark_eV": -1.5, "upper_mark_eV": -0.3}, "Te 5s": {"electrons_per_atom": 1.8, "centre_eV": -9.67, "lower_mark_eV": -10.2, "upper_mark_eV": -9.3}, "Te 5p": {"electrons_per_atom": 4.9, "centre_eV": -1.28, "lower_mark_eV": -2.4, "upper_mark_eV": -0.4}}, "shares_within_0.3_eV_of_the_valence_band_top_percent": {"Te 5p": 87, "Pa 5f": 7, "Ba 5d": 3, "Pa 6d": 1, "the rest": 2}, "shares_within_0.3_eV_of_the_conduction_band_bottom_percent": {"Pa 5f": 93, "Te 5p": 4, "Ba 5d": 2, "the rest": 1}, "shares_of_the_highest_filled_state_percent": {"Te 5p": 97, "the rest": 2}, "shares_of_the_lowest_empty_state_percent": {"Pa 5f": 97, "Ba 5d": 2}}, "structure": {"cell": {"a": 8.276, "b": 14.323, "c": 7.777, "beta": 111.23}, "sites": [["Na", "2a", 0, 0, 0], ["Na", "4g", 0, 0.3294, 0], ["Ba", "4h", 0, 0.1667, 0.5], ["Pa", "2d", 0, 0.5, 0.5], ["Te", "4i", 0.2874, 0, 0.7419], ["Te", "8j", 0.2323, 0.3513, 0.7509]], "relaxed_in": "r²SCAN+rVV10", "starting_structure": "a calculated one from the Alexandria database"}, "ground_state": {"method": "r²SCAN+rVV10", "program": "our DFT code", "energy_above_hull_meV_per_atom": 21, "magnetic_order": "none"}, "notes_on_the_results": {"notes": ["Part of Pa 6d lies far down, among the s bands, which pull its lower mark down to −9.7 eV, and can pull its centre too, which comes out at −2.82 eV, so neither is given as a value.", "The highest energy at which Ba 5p holds most of the states is −12.45 eV, and the next band begins 2.05 eV above that."]}, "run_times": {"this_property": ["Our DFT code, r²SCAN+rVV10 single point with density of states, 2 runs (12 atoms, 4×4×4 k-mesh, 8×8×8 k-mesh for the density of states): 64 to 94 s each on 16 vCPUs (Intel Xeon).", "Of these, the runs added for the analysis of the shells (methods run: r²SCAN+rVV10) used 17 vCPU-minutes.", "Of these, the runs added for the analysis of the band edges (methods run: r²SCAN+rVV10) used 25 vCPU-minutes.", "A calculation may also rest on runs that weren't added for it."]}}